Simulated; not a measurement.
{"formula": "MnS", "space_group": "Fm-3m", "property": "the elastic constants, and the bulk, shear and Young's moduli", "method": {"name": "small strains, starting from the crystal as relaxed in BEEF-vdW", "program": "VASP 6.6.1", "run_in": "BEEF-vdW", "as_run": ["VASP strained the relaxed crystal, in BEEF-vdW."], "in_general": "The cell is strained slightly along each independent direction, its atoms are relaxed, and the elastic constants are read from the stresses, in the ground state's own method and magnetic order. The moduli are Hill's means for a dense polycrystal at 0 K. They say how a perfect crystal gives at first, and nothing of when it yields or breaks. Our DFT code, VASP or ABINIT gives the forces and stresses, and our own scripts fit the constants to them. Outside our DFT code they also relax the atoms, and they correct VASP's stress for its cutoff."}, "notes": ["VASP strained the relaxed crystal, in BEEF-vdW."], "values": {"bulk_modulus_in_GPa": 72, "shear_modulus_in_GPa": 39, "Young's_modulus_in_GPa": 100}, "structure": {"cell": {"a": 5.213}, "sites": [["Mn", "4a", 0, 0, 0], ["S", "4b", 0.5, 0.5, 0.5]], "relaxed_in": "BEEF-vdW", "starting_structure": "a measured one from the Crystallography Open Database"}, "notes_on_the_results": {"notes": ["Elastic constants in GPa (atoms relaxed under strains of about 1%, averaged over magnetic domains): C₁₁ = 122, C₁₂ = 46.3, C₄₄ = 40.5.", "A polycrystal, by Hill's mean: bulk modulus 71.7 GPa, shear modulus 39.5 GPa, Young's modulus 100 GPa, Poisson's ratio 0.27."]}, "run_times": {"this_calculation": ["The learned potential PET-OMat, finite-difference Hessian to precondition DFT's relaxation, 5 runs (4 atoms): 1 s each on 4 vCPUs (Intel Xeon), summing to 5 s.", "VASP, BEEF-vdW relaxation in a fixed cell for the elastic constants, 5 runs (4 atoms, 256 k-points, spin-polarised, 1 step): 39 to 83 s each on 16 vCPUs, summing to 5.6 min.", "Together these used 90 vCPU-minutes."]}}